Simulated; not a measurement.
{"formula": "Pd3Pt", "space_group": "I4/mmm", "property": "magnetocrystalline anisotropy and orbital moments", "method": {"name": "r²SCAN with spin–orbit coupling, in the projected form, by second variation, summed by tetrahedra", "program": "dft", "known_error": "On 20 ferromagnetic metals in our tests, given their measured structures and orders, it had the measured easy direction for 16 and the anisotropy constant within a factor of two for 10, but another order can reverse its sign. r²SCAN has no unique form for spins that can tilt. On 60 random magnets with small cells, in the DFT code but with smearing, older PAW data and coarser k-meshes, the spin–orbit part in its multicollinear form, which we trust less, differed from the projected form's by a median of 21%, and had the other sign for 6. In the projected form, second variation came within 10% of self-consistent runs for 56 of the 58 of those that had both."}, "notes": ["The anisotropy field is 2K/M, the magnetic hardness is √(K/μ₀M²), and the bound on the energy product is for a coercivity as large as that field.", "With so heavy an element, second variation can be a third off a self-consistent result.", "The anisotropy is for 0 K, and includes the dipolar energy. We haven't tested the orbital moments against measurements.", "An element's sites are numbered as they come in the structure.", "The remaining notes are on the crystal's structure and ground state.", "The magnetic orders were compared without spin–orbit coupling, which is strong on Pt, and can change which is lowest."], "caution": "The crystal's structure or ground state is in some doubt; see the notes after the results.", "values": {"anisotropy_constant_MJ_per_m3": 1.04, "anisotropy_energy_meV_per_magnetic_atom": 0.097, "easy_axis": "c", "direction_is_clear_of_the_k_point_error": true, "anisotropy_field_T": 7.9, "magnetic_hardness_parameter": 3.44, "bound_on_the_energy_product_kJ_per_m3": 22, "spin_magnetisation_T": 0.33, "orbital_moments_μB": {"spins along c": {"Pd1": 0.015, "Pd2": 0.024, "Pt": 0.183}, "spins along [110]": {"Pd1": 0.028, "Pd2": 0.003, "Pt": 0.238}}}, "structure": {"cell": {"a": 3.916, "c": 7.842}, "sites": [["Pd", "2a", 0, 0, 0], ["Pd", "4d", 0, 0.5, 0.25], ["Pt", "2b", 0, 0, 0.5]], "relaxed_in": "r²SCAN", "starting_structure": "a calculated one from the Alexandria database"}, "ground_state": {"method": "r²SCAN", "program": "dft", "energy_above_hull_meV_per_atom": 4, "magnetic_order": "ferromagnetic"}, "notes_on_the_results": {"notes": ["Spin–orbit coupling is added to the collinear state by second variation. In r²SCAN the spin moments within atomic spheres are Pd1 0.37, Pd2 0.43, Pt 0.55 μB. The magnetic atoms are taken to be those of Pd1, Pd2 and Pt.", "The easy axis is c. Spins at right angles to it, along [110], cost 0.097 meV per magnetic atom more, so K = 1.04 MJ/m³, to within about 0.16 from the k-points and how they are summed.", "In meV per magnetic atom, the energy along [110] less that along c is made of +0.113 from spin–orbit coupling in second variation with smearing, −0.016 from removing the smearing and +0.000 from the dipolar fields between the atoms (without a sample's shape). Half the change in each element's spin–orbit energy is Pd −0.057, Pt +0.124. That splits what two elements cause together equally between them, and would add up to the first part if second order were exact. Here the shares add up to +0.067, which is far from it, so they are at best a rough guide to which element causes the anisotropy.", "Orbital moments are means over a site's atoms, projected on orthogonalised (Löwdin) atomic orbitals, in second variation, and positive where parallel to the atom's spin.", "The dipolar part is summed over the spin density of the run without spin–orbit coupling. It leaves out each atom's field on itself, taking an atom to be all the points that lie nearest to it.", "In its projected form, r²SCAN sees the spin density only along the direction that is being tested, so a tilt of the spins away from that direction has no exchange field.", "The finest k-mesh has 16,200 points. The directions' energies are summed on it by tetrahedra, which have no smearing but converge more slowly with the k-mesh. The density, the spin and orbital moments and the elements' shares have a Gaussian smearing of 0.1 eV. The PAW data and the cutoff, of 627 eV, are the defaults of the DFT code.", "The remaining notes are on the crystal's structure and ground state.", "DFT often gives a metal weak moments that the real one lacks, so this one's may not be real."]}, "run_times": {"this_property": ["r²SCAN single point (4 atoms, 600 k-points, spin-polarised): 25 s on 4 vCPUs (Intel Xeon).", "NumPy and SciPy, dipolar sum over the spin density: 2 s on 4 vCPUs (Intel Xeon).", "r²SCAN single point with force-theorem magnetic anisotropy, continued from the converged state, 2 runs (4 atoms, 600 k-points, spin-polarised): 3.0 min (4,800-point k-mesh for the non-self-consistent bands) and 5.4 min (16,200-point k-mesh for the non-self-consistent bands) on 4 vCPUs (Intel Xeon).", "Together these used 35 vCPU-minutes."]}}